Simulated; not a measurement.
{"formula": "Zr4Ru7Ge6", "space_group": "Im-3m", "property": "relaxed structure and formation energy", "method": {"name": "r²SCAN", "program": "dft", "known_error": "On alloys and other crystals with few anions or none in our tests, it missed measured formation enthalpies by 0.05 eV per atom and volumes by 1.5% on average. Its competing phases and elements may have used any of our builds. Put on one zero, their energies agreed within 0.13 meV per atom in nine of ten, but about one magnetic run in fifty ended in another state."}, "notes": ["A learned potential took the relaxation's first steps, and DFT finished it. No distortion of lower symmetry was looked for, except any that an order of spins or orbitals brings, so the crystal may be unstable against one.", "The hull is built from a list of measured and predicted phases of these elements, in the same method. Most of those were relaxed by a learned potential and then loosely by DFT, which in a few left the potential's cell as it was.", "In our tests the cohesive energies of 22 transition metals missed by 0.4 eV per atom on average, and a compound carries its elements' errors in proportion.", "A label such as Ru1 counts that element's sites, in the structure's order.", "The formation energy is relative to ω-Zr (lower in r²SCAN than its usual form), hcp Ru and diamond Ge.", "Our list of phases has no other structure of this formula, so none was compared."], "caution": "Some of these results are doubtful; see the notes after them.", "values": {"formation_energy_eV_per_atom": -0.684, "energy_above_hull_meV_per_atom": 0, "cohesive_energy_eV_per_atom": 5.98, "band_gap_eV": 0.0, "states_at_fermi_level_per_eV_per_atom": 0.24, "unenhanced_sommerfeld_coefficient_mJ_per_K2_per_mol_of_atoms": 0.57, "density_g_per_cm3": 9.3, "volume_Å3_per_atom": 15.85, "magnetic_order": "none", "dimensions_of_bonding": 3, "is_polar": false, "nearest_neighbours_Å": {"Ru–Ge": 2.52, "Zr–Ru": 2.88}, "neighbours": {"Zr": "6 Ru at 2.88 Å and 6 Ge at 2.92 Å [distorted cuboctahedron]", "Ru1": "6 Ge at 2.52 Å [octahedron]", "Ru2": "4 Ge at 2.56 Å, 4 Ru at 2.88 Å and 4 Zr at 2.88 Å [cuboctahedron]", "Ge": "5 Ru (1 at 2.52 and 4 at 2.56 Å) and 4 Zr at 2.92 Å"}, "shortest_distances_of_other_pairs_Å": {"Ge–Ge": 3.1}, "lowest_mixture_of_other_formulas": [{"formula": "ZrRuGe", "space_group": "Ima2", "share_of_atoms": 0.412, "formation_energy_eV_per_atom": -0.854, "structure_is_from": "the Materials Project"}, {"formula": "Ru2ZrGe", "space_group": "Fm-3m", "share_of_atoms": 0.392, "formation_energy_eV_per_atom": -0.662, "structure_is_from": "the Materials Project"}, {"formula": "Ru2Ge3", "space_group": "Pbcn", "share_of_atoms": 0.196, "formation_energy_eV_per_atom": -0.326, "structure_is_from": "the Materials Project"}], "energy_above_that_mixture_meV_per_atom": -9}, "structure": {"cell": {"a": 8.137}, "sites": [["Zr", "8c", 0.25, 0.25, 0.25], ["Ru", "2a", 0, 0, 0], ["Ru", "12d", 0.25, 0, 0.5], ["Ge", "12e", 0.3094, 0, 0]], "relaxed_in": "r²SCAN", "before_relaxation": {"source": "a calculated one from the Alexandria database", "space_group": "Im-3m", "cell": {"a": 8.194}, "sites": [["Zr", "8c", 0.25, 0.25, 0.25], ["Ru", "2a", 0, 0, 0], ["Ru", "12d", 0.25, 0, 0.5], ["Ge", "12e", 0.3086, 0, 0]]}}, "notes_on_the_results": {"notes": ["The states at the Fermi level are averaged over about 0.1 eV. Its bands overlap so little that this average may be what gives it most of them, so they and the Sommerfeld coefficient are only rough.", "The relaxed crystal is itself among the listed phases, one from Alexandria.", "No lower state came from starting with parallel spins.", "It has no gap, as the valence and conduction bands overlap, by at least 0.05 eV."]}, "run_times": {"relaxation_and_ground_state": ["The learned potential PET-MAD, first guess at the structure, which DFT may not use (17 atoms): 14 s on 4 vCPUs (Intel Xeon).", "r²SCAN single point, 5 runs (17 atoms): from 8 s (5×5×5 k-mesh, light settings) to 20 s (32 k-points, spin-polarised) on 4 vCPUs (AMD EPYC), summing to 73 s.", "r²SCAN relaxation (17 atoms, 6×6×6 k-mesh, 5 steps): 7 s on 16 vCPUs (AMD EPYC).", "r²SCAN single point with band energies, 2 runs (17 atoms, 6×6×6 k-mesh): 11 s (bands at 50 k-points) and 23 s (bands at 132 k-points) on 16 vCPUs (AMD EPYC).", "r²SCAN single point with band energies (17 atoms, 6×6×6 k-mesh, bands at 10 k-points): 16 s on 4 vCPUs (AMD EPYC).", "Together these used 18 vCPU-minutes."]}}